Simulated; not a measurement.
{"formula": "PbInVCl6", "space_group": "P312", "property": "band gap", "method": {"name": "HSE06, without phonons or spin–orbit coupling, but for the values that name the coupling", "program": "dft", "known_error": "In our tests on 44 magnetic insulators of 3d metals, HSE06 missed the measured gap, mostly an edge of absorption, by 0.7 eV on average, and was usually too wide."}, "notes": ["HSE06 can hold up moments and open a false gap in a compound that is really a metal, as many with one d electron or a mixed valence are.", "That is with the moments along c, and is only an estimate, since a magnet's band edges may be other states in the two methods.", "The remaining notes are on the crystal's structure and ground state.", "r²SCAN+U+rVV10 can choose the wrong magnetic order, or give one to a crystal that really has none."], "caution": "The crystal's structure or ground state is in some doubt; see the notes after the results.", "structure": {"cell": {"a": 6.981, "c": 6.308}, "sites": [["Pb", "1a", 0, 0, 0], ["In", "1d", "1/3", "2/3", 0.5], ["V", "1e", "2/3", "1/3", 0], ["Cl", "6l", 0.3839, 0.0572, 0.7774]], "relaxed_in": "r²SCAN+U+rVV10 (U = 1 eV on V)", "starting_structure": "a calculated one from the Alexandria database"}, "values": {"band_gap_eV": 1.84, "gap_type": "direct", "valence_top_at": "K", "conduction_bottom_at": "K", "least_direct_gap_eV": 1.84, "band_gap_with_spin_orbit_eV": 1.82, "sizes_of_the_largest_moments_within_atomic_spheres_μB": {"V": 1.76}}, "ground_state": {"method": "r²SCAN+U+rVV10", "program": "dft", "energy_above_hull_meV_per_atom": 138, "band_gap_eV": 0.77, "band_gap_with_spin_orbit_eV": 0.76, "magnetic_order": "ferromagnetic", "kind_of_order_is_decided_in_this_method": false}, "notes_on_the_results": {"notes": ["Both edges belong to the majority spin.", "The gap with spin–orbit coupling is HSE06's, less the 0.02 eV that the coupling takes from the gap in r²SCAN+U+rVV10 on this structure.", "The remaining notes are on the crystal's structure and ground state.", "The magnetic order is undecided, since the lowest states are too close to rank with confidence.", "The gap depends on the order: in r²SCAN+U+rVV10 and on the same k-points, another state, with opposed spins and no net moment, has a gap that is 0.19 eV wider."]}, "run_times": {"this_property": ["HSE06 single point with band energies (9 atoms, 36 k-points, bands at 4 k-points, spin-polarised): 38 s on 16 vCPUs (Intel Xeon)."]}}